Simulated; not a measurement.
{"formula": "ReCl3", "space_group": "R-3m", "property": "effective masses", "method": {"name": "r²SCAN+rVV10 without spin–orbit coupling or phonons, as the bare bands' conductivity masses, averaged over each edge's carriers at 300 K", "program": "The DFT code and BoltzTraP2 26.3.1"}, "notes": ["A carrier's mass is the harmonic mean over directions.", "The distance to the next band is the least at one k-point, among the states within 0.1 eV of the edge.", "A density-of-states mass gives the effective density of states at 300 K, and can lie under the conductivity mass where a band isn't parabolic.", "Spin–orbit coupling on its heavy atoms can change the masses markedly.", "Values are capped at 50 mₑ. A heavier mass is only rough, and the interpolation's noise can make it far too light.", "Coordinates of k are in the reciprocal axes of the conventional cell."], "caution": "Some of these results are doubtful; see the notes after them.", "values": {"electron_mass_mₑ": 35, "electron_masses_by_direction_mₑ": {"in the ab plane": 47, "along c": 24}, "electron_density_of_states_mass_mₑ": 16, "effective_density_of_conduction_states_at_300_K_per_cm3": 1.6e+21, "conduction_bottom_at": "zone-boundary point k = (0, 0, 1.5)", "distance_to_the_next_conduction_band_eV": 0.0, "hole_mass_mₑ": 20, "hole_masses_by_direction_mₑ": {"in the ab plane": 14, "along c": "over 50"}, "hole_density_of_states_mass_mₑ": 15, "effective_density_of_valence_states_at_300_K_per_cm3": 1.4e+21, "valence_top_at": "near k = (0.31, 0.34, 0.54)", "distance_to_the_next_valence_band_eV": 0.0}, "structure": {"cell": {"a": 10.215, "c": 20.3}, "sites": [["Re", "18h", 0.0787, 0.9213, 0.2742], ["Cl", "18h", 0.1059, 0.8941, 0.1657], ["Cl", "18h", 0.1059, 0.8941, 0.3887], ["Cl", "18h", 0.1569, 0.8431, 0.7235]], "relaxed_in": "r²SCAN+rVV10", "starting_structure": "a measured one from the Crystallography Open Database"}, "ground_state": {"method": "r²SCAN+rVV10", "program": "dft", "energy_above_hull_meV_per_atom": 0, "magnetic_order": "none"}, "notes_on_the_results": {"notes": ["Holes, whose edge lies at a point near k = (0.31, 0.34, 0.54): 13.6 mₑ in the ab plane and 170 along c, with a harmonic mean of 19.6. Their density-of-states mass, with all bands and valleys, is 14.9 mₑ. At the edge's own wavevector, the next band lies 0.26 eV lower. Among the states within 0.1 eV of the edge, that vertical distance falls to zero.", "HSE06 puts the valence top near k = (0.33, 0.33, 0), so the holes' masses may differ from these.", "The remaining notes are on the crystal's structure and ground state.", "At its size, the gap in r²SCAN+rVV10 is typically 20 to 40% too narrow, by our tests, and can be under half the real one."], "on_the_method": {"known_error": "We have no test on bands as narrow as its electrons' and holes', whose masses depend strongly on the functional, and whose real carriers often hop as small polarons."}}, "run_times": {"this_property": ["r²SCAN+rVV10 single point with band energies, 4 runs (24 atoms, 3×3×3 k-mesh): from 8 s (bands at 14 k-points) to 57 s (bands at 320 k-points) on 16 vCPUs (AMD EPYC), summing to 2.5 min.", "r²SCAN+rVV10 single point with band energies (24 atoms, 3×3×3 k-mesh, bands at 1 k-point): 14 s on 4 vCPUs (AMD EPYC).", "BoltzTraP2, band interpolation and Boltzmann transport (24 atoms, 6 bands, 80 irreducible k-points): 3 s on 4 vCPUs (Intel Xeon).", "Together these used 40 vCPU-minutes."]}}